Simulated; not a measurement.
{"formula": "SrSiTeO6", "space_group": "P312", "property": "lattice thermal conductivity", "of": {"temperature_K": 300}, "method": {"name": "the phonons' Boltzmann equation with three-phonon, four-phonon and isotope scattering, and wave-like tunnelling between branches, on forces from r²SCAN", "program": "The DFT code, phono3py 4.13 and FourPhonon 1.3, with our own scripts for the force constants", "known_error": "In our test of r²SCAN near 300 K on 44 crystals that are bonded in three dimensions, it lay typically 13% above single crystals' measured values and 50% above polycrystals', and one in ten was off by a factor of 2."}, "notes": ["The conductivity is a mean over directions, for the perfect lattice as it is at 0 K, whether or not that survives to this temperature.", "The force constants were fitted to the forces in 158 randomly displaced supercells, with Born charges found by perturbation theory with r²SCAN.", "The strongest bonds set the cubic forces' share, which says little of a loosely held atom.", "The carriers' medians are weighted by the heat that each mode carries, and that of the free path needn't be the product of the other two. These medians follow whichever modes still carry the heat, so more scattering can raise them.", "The carriers' speed along a direction is only its part that way, and the figures that name no direction are of the mean.", "Branches are counted from the lowest at each wavevector.", "The phonons' mesh has 1,089 wavevectors, and a listed mode's share of the heat is that of all its equivalent wavevectors together. The modes nearest Γ also stand for the longer waves that the mesh misses, so their shares, and those of the lowest frequencies, depend on the mesh.", "Tunnelling between branches is in the conductivity, and is left out of the shares of the heat and of the medians.", "The grains' walls are taken to scatter every phonon. The values by axis within one grain include tunnelling.", "The crystal is taken as perfectly ordered, and any mixing of its elements on one kind of site, as in a solid solution, would usually lower the conductivity, and greatly if their masses differ widely.", "Wavevectors q are in the reciprocal axes of the conventional cell.", "The values leave out spin–orbit coupling.", "The remaining notes are on the crystal's structure and ground state.", "The gap in r²SCAN is typically 20 to 30% too narrow, by our tests."], "structure": {"cell": {"a": 4.952, "c": 5.44}, "sites": [["Sr", "1a", 0, 0, 0], ["Si", "1d", "1/3", "2/3", 0.5], ["Te", "1f", "2/3", "1/3", 0.5], ["O", "6l", 0.0187, 0.3912, 0.6915]], "relaxed_in": "r²SCAN", "starting_structure": "a calculated one, made by putting other elements into a structure from the Materials Project or the Crystallography Open Database and relaxing it with the learned potential PET-OMat"}, "values": {"conductivity_W_per_m_K": 11, "conductivity_by_axis_W_per_m_K": {"a": 13, "b": 13, "c": 6.3}, "isotopically_pure_conductivity_W_per_m_K": 11, "conductivity_in_100_nm_grains_W_per_m_K": 7.0, "conductivity_by_axis_within_one_100_nm_grain_W_per_m_K": {"a": 8.5, "b": 8.5, "c": 4.0}, "frequency_below_which_heat_is_carried_in_100_nm_grains_cm-1": {"50%": 98, "90%": 261}, "percent_of_heat_by_the_lowest_three_branches_in_100_nm_grains": 68, "lattice_thermal_diffusivity_mm2_per_s": 4.8, "isochoric_heat_capacity_MJ_per_m3_K": 2.22, "heat_carriers": {"median_free_path_nm": 36, "median_speed_km_per_s": 3.4, "median_lifetime_ps": 12, "percent_of_heat_capacity_that_carries_half_the_heat": 1.9}, "heat_carriers_along_the_best_direction": {"median_speed_km_per_s": 2.6, "median_lifetime_ps": 11, "percent_of_heat_capacity_that_carries_half_the_heat": 1.2}, "heat_carriers_along_the_worst_direction": {"median_speed_km_per_s": 2.1, "median_lifetime_ps": 13, "percent_of_heat_capacity_that_carries_half_the_heat": 0.77}, "frequency_below_which_heat_is_carried_cm-1": {"50%": 84, "90%": 211}, "percent_of_heat_by_frequency_cm-1": {"0 to 50": 15, "50 to 100": 50, "100 to 150": 19, "150 to 200": 6, "200 to 250": 4, "250 to 300": 1, "300 to 350": 2, "over 350": 4}, "percent_of_heat_by_branch": {"1": 20, "2": 25, "3": 33, "4": 4, "5": 3, "6": 4, "7 to 27": 11}, "modes_that_carry_the_most_heat": [{"branch": 3, "at": "q = (1/11, 0, 0)", "equivalent_wavevectors": 6, "frequency_cm-1": 54, "speed_km_per_s": 7.5, "lifetime_ps": 51, "percent_of_heat": 9.5}, {"branch": 3, "at": "q = (1/11, 0, 1/9)", "equivalent_wavevectors": 12, "frequency_cm-1": 62, "speed_km_per_s": 6.8, "lifetime_ps": 16, "percent_of_heat": 4.2}, {"branch": 2, "at": "q = (1/11, 0, 1/9)", "equivalent_wavevectors": 12, "frequency_cm-1": 36, "speed_km_per_s": 3.5, "lifetime_ps": 44, "percent_of_heat": 3.2}, {"branch": 3, "at": "q = (0, 0, 1/9)", "equivalent_wavevectors": 2, "frequency_cm-1": 37, "speed_km_per_s": 5.2, "lifetime_ps": 86, "percent_of_heat": 2.8}, {"branch": 1, "at": "q = (1/11, 0, 1/9)", "equivalent_wavevectors": 12, "frequency_cm-1": 35, "speed_km_per_s": 4.0, "lifetime_ps": 26, "percent_of_heat": 2.4}, {"branch": 3, "at": "q = (1/11, 1/11, 0)", "equivalent_wavevectors": 6, "frequency_cm-1": 91, "speed_km_per_s": 6.5, "lifetime_ps": 17, "percent_of_heat": 1.8}, {"branch": 2, "at": "q = (1/11, 0, 0)", "equivalent_wavevectors": 6, "frequency_cm-1": 31, "speed_km_per_s": 4.4, "lifetime_ps": 26, "percent_of_heat": 1.6}, {"branch": 3, "at": "q = (2/11, 0, 1/9)", "equivalent_wavevectors": 12, "frequency_cm-1": 105, "speed_km_per_s": 5.4, "lifetime_ps": 11, "percent_of_heat": 1.4}], "heat_capacity_weighted_anharmonic_linewidth_percent_of_frequency": 0.94, "cubic_forces_at_classical_thermal_displacements_percent_of_harmonic": 12, "four_phonon_percent_of_heat_carrying_phonons_scattering": 5, "tunnelling_percent_of_conductivity": 2}, "ground_state": {"method": "r²SCAN", "program": "dft", "energy_above_hull_meV_per_atom": 9, "magnetic_order": "none"}, "notes_on_the_results": {"notes": ["The conductivity would be 5% higher without four-phonon scattering, and unchanged in the relaxation-time approximation.", "Our own correction for the longest sound waves, which phono3py's mesh samples poorly, gives 11% of the conductivity.", "By the fitted force constants, the lowest optical mode at Γ is 128 cm⁻¹, moving the atoms mostly perpendicular to c, with 74% of its kinetic energy on Sr, 13% on Te and 11% on O; and the lowest mode of the waves that double the cell, at L, is 70 cm⁻¹, moving the atoms mostly perpendicular to c, with 55% of its kinetic energy on Sr, 24% on Te and 17% on O. A mode can be low because its atoms are heavy, so these shares needn't show which atom is held most loosely.", "A separate calculation of its harmonic spectrum, by frozen waves, found no imaginary mode at its own wavevectors."]}, "run_times": {"this_property": ["Drawing of randomly displaced supercells: 2 s on 4 vCPUs (AMD EPYC).", "r²SCAN single point, 160 runs: from 7 s (27 atoms, 12 k-points) to 20 s (45 atoms, 2×2×2 k-mesh) on 4 vCPUs (AMD EPYC), summing to 34 min.", "r²SCAN single point, 2 runs (45 atoms, 12 k-points): 7 s each on 16 vCPUs (AMD EPYC).", "r²SCAN DFPT permittivity and Born charges with their ground state (9 atoms, 81 k-points, further k-points of its own for the field's response): 9 s on 4 vCPUs (AMD EPYC 9R45).", "phono3py and FourPhonon, phonon Boltzmann transport with three-phonon scattering and randomly sampled four-phonon processes, after a fit of force constants to given forces (9 atoms, 1,089 three-phonon q-points): 4.2 min on 16 vCPUs (AMD EPYC).", "Together these used 3.5 vCPU-hours."]}}